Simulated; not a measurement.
{"material": "amorphous Ga₆₁Sn₂₉Ge₁₀ oxide", "family": "amorphous oxide semiconductors", "design": {"base": "Ga", "second": "Sn", "second_percent": 29, "third": "Ge", "third_percent": 10, "fourth": null, "fourth_percent": 0}, "nominal_atomic_percent": {"Ga": 22.63, "Ge": 3.71, "O": 62.89, "Sn": 10.76}, "method": "One cell of this glass, which learned potentials quenched from the melt and DFT then relaxed. One cell's values scatter about the glass's. Springs kept the hot anions from pairing. So fast a quench leaves more disorder than a real glass has, and the composition may really crystallise or unmix. VASP then calculated the cells in r²SCAN+rVV10 at one k-point, without spin. A cell counts as relaxed if no force is over 0.15 eV/Å. A learned potential proposes how the ions follow a strain or a field, and directions in which it slides are pinned. That can leave one cell's modulus a fifth too high. The moduli are Voigt's averages, an upper bound. Neighbours are counted within 1.32 times the cation's usual distance to its three nearest anions, and their means are over the cations. The mean bond length averages each kind of bond's median. The formation energy is from the elements' crystals and molecules, whose runs had their own cutoff and k-meshes, with no correction. The electrons' responses are plain r²SCAN's. The spectrum is of independent electrons on a finer mesh, with the empty bands raised by HSE06's shift. Tauc's line is fitted where α is 30,000 to 200,000 per cm, and no gap is given where it ends well below the cells' lowest transitions. The index is at 633 nm, from ε∞ in a finite field, with that spectrum's dispersion.", "check_against_measurements": {"summary": "Against measurements on dense films and bulk glasses of oxides and oxynitrides, this method's mean error, and its root-mean-square error in a change, were: density 1% low and 5% (45 cases); Young's modulus 18% low and 21% (29 cases); index 1% high and 3% (34 cases); dielectric constant κ 3% low and 37% (76 cases); Tauc gap 13% low and 23% (31 cases, and 1 with no value). Over amorphous materials of all sorts, they were 1% high and 2% for 50 bond lengths, and 1% high and 13% for 53 coordination numbers. No formation energy or thermal conductivity was compared.", "properties": {"density": {"bar": "met", "least_change_taken_as_resolved": "12%"}, "Young's modulus": {"bar": "missed, with an error in a change of 21% (23% among films), against a bar of 11% and 64% for predicting no change", "least_change_taken_as_resolved": "26%"}, "refractive index": {"bar": "missed, with an error in a change of 4.1% among films, against a bar of 3.5% and 19% for predicting no change", "least_change_taken_as_resolved": "7%"}, "dielectric constant κ": {"bar": "missed, with an error in a change of 37% (45% among films), against a bar of 15% and 90% for predicting no change", "least_change_taken_as_resolved": "57%"}, "mean bond length": {"bar": "missed, with an error in a change of 2.7% among films, against a bar of 2% and 22% for predicting no change", "least_change_taken_as_resolved": "4%"}, "mean coordination number": {"bar": "missed, with an error in a change of 13% (15% among films), against a bar of 10% and 69% for predicting no change", "least_change_taken_as_resolved": "17%"}}}, "atoms_in_the_cell": {"Ga": 24, "Ge": 3, "O": 64, "Sn": 11}, "density_g_per_cm3": 5.643, "youngs_modulus_gpa": 109.714, "mean_coordination": 4.921, "mean_bond_length_angstrom": 1.944, "formation_energy_ev_per_atom": -1.905, "static_dielectric_constant": 11.706, "refractive_index": 1.943, "bulk_modulus_gpa": 109.361, "shear_modulus_gpa": 41.159, "electronic_dielectric_constant": 3.644, "hse06_gap_between_levels_at_gamma_ev": 2.885, "failures": [], "structure_from_the_learned_potential": {"cubic_cell_side_angstrom": 10.764, "positions_angstrom": {"Ga": [[4.649, 4.948, 8.822], [10.353, 1.826, 2.412], [5.254, 2.007, 7.588], [0.184, 9.508, 1.818], [2.962, 1.92, 5.627], [0.152, 5.019, 2.792], [9.823, 10.295, 9.228], [7.927, 4.378, 2.17], [7.394, 1.313, 2.499], [6.934, 6.857, 7.717], [8.786, 7.139, 1.014], [1.697, 1.341, 8.153], [2.169, 8.543, 5.308], [1.461, 4.484, 8.482], [6.555, 9.91, 8.068], [3.821, 7.832, 7.973], [8.966, 5.915, 5.661], [9.719, 5.97, 8.811], [2.046, 1.636, 0.236], [2.565, 3.377, 2.927], [10.211, 2.486, 9.838], [10.401, 3.535, 5.631], [9.674, 8.609, 6.709], [0.055, 0.262, 5.346]], "Ge": [[3.236, 10.624, 2.973], [4.95, 9.788, 5.247], [8.427, 8.865, 3.686]], "O": [[4.929, 10.161, 3.459], [5.691, 0.798, 8.962], [9.777, 1.881, 4.957], [4.868, 2.262, 5.709], [0.071, 0.138, 3.06], [2.862, 0.032, 1.264], [9.021, 7.893, 4.979], [7.642, 8.496, 7.526], [8.716, 2.701, 2.319], [4.704, 5.244, 5.354], [10.659, 8.951, 8.312], [5.972, 1.838, 1.219], [6.738, 4.502, 0.861], [7.074, 7.354, 0.583], [5.838, 3.642, 8.353], [1.904, 5.301, 2.253], [3.812, 8.207, 0.947], [7.833, 5.598, 8.724], [9.649, 7.246, 10.203], [0.654, 3.209, 2.974], [0.511, 9.24, 5.567], [3.06, 2.768, 1.196], [0.915, 4.439, 6.661], [5.192, 6.615, 8.268], [3.371, 1.851, 7.496], [3.308, 10.08, 5.745], [8.794, 4.109, 6.415], [2.833, 1.362, 3.761], [8.259, 2.387, 9.851], [9.914, 4.069, 8.904], [4.833, 9.265, 8.512], [2.499, 0.447, 9.636], [3.152, 4.825, 7.757], [1.091, 7.879, 1.311], [6.875, 2.031, 4.122], [10.148, 5.062, 4.472], [9.387, 8.489, 2.249], [9.805, 6.736, 7.091], [5.636, 9.965, 0.412], [1.26, 1.342, 6.268], [6.886, 8.08, 3.31], [4.087, 4.822, 10.503], [6.206, 10.588, 6.213], [2.142, 6.815, 4.389], [8.146, 0.226, 1.26], [0.215, 1.814, 0.639], [2.616, 7.322, 6.732], [6.967, 4.926, 3.74], [0.043, 9.774, 10.758], [2.372, 9.115, 3.368], [2.647, 8.382, 9.375], [10.582, 1.092, 8.642], [1.479, 2.873, 9.37], [9.258, 10.484, 6.361], [0.867, 6.061, 9.212], [4.469, 3.825, 2.913], [8.001, 10.362, 9.249], [8.024, 10.551, 3.884], [7.267, 2.008, 7.125], [2.574, 3.646, 4.822], [9.37, 5.536, 1.845], [7.154, 6.199, 5.983], [4.699, 6.904, 2.857], [5.123, 8.1, 5.618]], "Sn": [[7.013, 0.826, 10.503], [5.891, 6.646, 4.487], [4.983, 3.617, 0.98], [5.61, 3.593, 4.501], [3.809, 9.816, 10.296], [7.919, 3.618, 8.218], [2.648, 5.404, 5.838], [7.915, 0.992, 5.572], [2.685, 7.186, 2.413], [5.709, 8.261, 1.581], [0.786, 7.971, 9.945]]}}, "structure_relaxed_by_dft": {"cubic_cell_side_angstrom": 10.75, "positions_angstrom": {"Ga": [[4.642, 4.955, 8.824], [10.323, 1.821, 2.448], [5.239, 2.011, 7.581], [0.219, 9.489, 1.835], [2.951, 1.908, 5.616], [0.16, 5.022, 2.774], [9.815, 10.28, 9.23], [7.912, 4.381, 2.157], [7.372, 1.304, 2.503], [6.936, 6.855, 7.714], [8.77, 7.146, 1.014], [1.676, 1.331, 8.13], [2.159, 8.52, 5.28], [1.453, 4.47, 8.487], [6.555, 9.91, 8.052], [3.817, 7.828, 7.946], [8.957, 5.904, 5.649], [9.71, 5.968, 8.808], [2.032, 1.623, 0.226], [2.563, 3.375, 2.916], [10.191, 2.479, 9.856], [10.396, 3.525, 5.601], [9.677, 8.601, 6.699], [0.054, 0.251, 5.283]], "Ge": [[3.231, 10.609, 2.96], [4.953, 9.781, 5.234], [8.425, 8.861, 3.688]], "O": [[4.933, 10.13, 3.432], [5.679, 0.806, 8.96], [9.749, 1.887, 4.899], [4.863, 2.253, 5.701], [0.088, 0.129, 3.1], [2.84, 0.013, 1.252], [9.004, 7.873, 4.977], [7.65, 8.496, 7.504], [8.692, 2.699, 2.302], [4.689, 5.244, 5.351], [10.668, 8.947, 8.302], [5.956, 1.833, 1.226], [6.717, 4.501, 0.841], [7.046, 7.352, 0.594], [5.831, 3.642, 8.354], [1.919, 5.273, 2.215], [3.814, 8.181, 0.929], [7.821, 5.586, 8.725], [9.626, 7.265, 10.181], [0.651, 3.211, 2.988], [0.501, 9.209, 5.542], [3.066, 2.74, 1.192], [0.914, 4.427, 6.655], [5.189, 6.617, 8.259], [3.354, 1.853, 7.488], [3.301, 10.079, 5.713], [8.784, 4.089, 6.407], [2.834, 1.366, 3.743], [8.242, 2.383, 9.85], [9.914, 4.063, 8.908], [4.831, 9.262, 8.492], [2.497, 0.432, 9.605], [3.146, 4.825, 7.754], [1.094, 7.841, 1.306], [6.865, 2.046, 4.126], [10.138, 5.066, 4.457], [9.392, 8.48, 2.254], [9.801, 6.722, 7.088], [5.62, 9.967, 0.42], [1.234, 1.339, 6.239], [6.88, 8.074, 3.316], [4.058, 4.836, 10.507], [6.207, 10.585, 6.198], [2.134, 6.782, 4.364], [8.14, 0.213, 1.265], [0.205, 1.789, 0.67], [2.6, 7.317, 6.712], [6.956, 4.935, 3.729], [0.07, 9.772, 0.009], [2.362, 9.093, 3.347], [2.647, 8.363, 9.354], [10.555, 1.099, 8.629], [1.482, 2.856, 9.382], [9.253, 10.483, 6.344], [0.876, 6.053, 9.228], [4.471, 3.825, 2.908], [7.989, 10.338, 9.254], [7.998, 10.543, 3.883], [7.262, 2.002, 7.131], [2.578, 3.639, 4.817], [9.362, 5.536, 1.826], [7.139, 6.176, 5.983], [4.692, 6.901, 2.864], [5.113, 8.092, 5.621]], "Sn": [[7.002, 0.825, 10.501], [5.886, 6.638, 4.488], [4.968, 3.61, 0.973], [5.601, 3.598, 4.501], [3.803, 9.796, 10.272], [7.916, 3.611, 8.215], [2.638, 5.391, 5.836], [7.914, 1.011, 5.565], [2.693, 7.154, 2.392], [5.698, 8.278, 1.601], [0.791, 7.963, 9.937]]}}, "run_times": ["melt and quench on the learned potential PET-MAD-S 1.6 (with VASP's single points, to correct its pressure), 6 runs (97 to 102 atoms): 2,417 to 4,539 s each on 16 vCPUs (AMD EPYC, Intel Xeon).", "r²SCAN+rVV10 relaxation in VASP, 6 runs (97 to 102 atoms): 725 to 2,841 s each on 16 vCPUs (AMD EPYC).", "r²SCAN response to a field in VASP, 4 runs (97 to 102 atoms): 2,376 to 3,998 s each on 16 vCPUs (AMD EPYC).", "r²SCAN+rVV10 force constants in VASP, 4 runs (97 to 102 atoms): 1,511 to 3,268 s each on 16 vCPUs (AMD EPYC).", "r²SCAN+rVV10 elastic constants in VASP, 6 runs (97 to 102 atoms): 1,911 to 3,007 s each on 16 vCPUs (AMD EPYC).", "HSE06 levels in VASP, 4 runs (97 to 102 atoms): 265 to 453 s each on 16 vCPUs (AMD EPYC, Intel Xeon).", "r²SCAN optical spectrum in VASP, 4 runs (97 to 102 atoms): 1,542 to 2,982 s each on 16 vCPUs (AMD EPYC)."]}